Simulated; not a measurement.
{"material": "Si₀.₈₇₅Sn₀.₁₂₅/Si₀.₆₅₆₂₅Ge₀.₃₄₃₇₅ on Si₀.₇₅Ge₀.₂₅(001)", "family": "junctions of silicon, germanium and tin", "design": {"substrate": "Si0.75Ge0.25", "face": "001", "first": "Si0.875Sn0.125", "second": "Si0.65625Ge0.34375"}, "junction": "Si₀.₈₇₅Sn₀.₁₂₅/Si₀.₆₅₆₂₅Ge₀.₃₄₃₇₅ on Si₀.₇₅Ge₀.₂₅(001)", "substrate": "Si0.75Ge0.25", "face": "001", "method": "VASP. Each layer is strained to the substrate's lattice and relaxed in r²SCAN+rVV10. Its band edges are HSE06's, plus the shift that spin–orbit coupling gives the valence edge in r²SCAN. A superlattice of the two, relaxed in r²SCAN, lines them up. An alloy's conduction edge is the centre of its lowest unfolded valley. Its valence edge comes from the centre of its cell's three top levels, split again by the standard three-band formula, with its parents' calculated splitting under this strain and the cell's own strength of spin–orbit coupling.", "check_against_measurements": {"summary": "Against 19 measured junctions on (001), the barrier for holes missed by 0.10 eV on average, which passed narrowly. Most were measured by only one laboratory each, 17 have pure silicon as one side, and only three differ in tin, by up to 10%. The four barriers for electrons all join silicon to alloys with at most 35% germanium, so those in germanium-rich or tin alloys are unchecked, as are junctions of germanium with its tin alloys, the (110) face and the gaps.", "properties": {"barrier for holes": {"bar": "met", "least_change_taken_as_resolved": "0.2 eV"}, "barrier for electrons": {"bar": "missed, with only four measured junctions against the six needed, though those were 0.05 eV off on average", "least_change_taken_as_resolved": "0.2 eV"}}}, "limits": "The atoms are at rest and the interfaces abrupt. Each layer is taken as coherent and uniform, whether or not it could be grown so. This method's gaps are mostly too small, by up to about 0.3 eV in cubic III–V compounds, 0.5 in cubic II–VI ones and 0.9 in ZnO, so it can close a narrow gap that is really open. Against the centre of the top levels in cells of 256 atoms, in r²SCAN without spin–orbit coupling, an alloy's valence edge was mostly within 0.04 eV, but up to 0.12 too low in alloys of very unlike anions, whose highest, partly localised level lay up to 0.18 above it. The small cell also mixes the valleys, so the conduction edge can lie 0.3 eV above the cell's lowest level, and is then uncertain by about 0.1.", "definition": "A barrier is the step in energy that a carrier meets in passing from the first layer into the second, as the mean of the superlattice's two interfaces. For electrons it is the second layer's conduction edge less the first's, and for holes the first layer's valence edge less the second's.", "barriers_eV": {"HSE06": {"electrons": 0.145, "holes": 0.11}, "HSE06 with spin–orbit coupling": {"electrons": 0.145, "holes": 0.13}}, "alignment_as_calculated": "of type I, with both carriers in the first layer, though its smaller barrier is near enough to zero for the method's error to change the type", "first_layer": {"material": "Si0.875Sn0.125", "cell": "one special quasirandom structure of 32 atoms", "unstrained_a_by_Vegards_law_A": 5.569, "mean_strain_in_plane_percent": -1.49, "strain_along_growth_axis_percent": 1.04, "mean_tensile_stress_in_plane_GPa": -2.4, "mean_bond_lengths_A": {"Si–Si": 2.358, "Si–Sn": 2.522, "Sn–Sn": 2.681}, "band_gap_eV": {"HSE06": 0.787, "HSE06 with spin–orbit coupling": 0.721}, "HSE06_valleys_above_conduction_edge_eV": {"Δ": [0.0, 0.0, 0.15], "X": [0.04, 0.08, 0.18], "L": [0.91, 0.89, 0.9, 0.89], "Γ": [1.84]}, "splitting_of_top_two_valence_bands_from_its_parents_under_this_strain_eV": 0.086, "small_cells_own_highest_level_above_the_valence_edge_eV": 0.069, "structure_before_relaxing": {"cell_A": [[7.758, 0.0, 0.0], [0.0, 7.758, 0.0], [0.0, 0.0, 11.296]], "symbols": ["Si", "Si", "Si", "Si", "Si", "Si", "Si", "Si", "Si", "Si", "Si", "Si", "Si", "Si", "Si", "Si", "Si", "Si", "Si", "Sn", "Si", "Sn", "Si", "Sn", "Si", "Si", "Si", "Si", "Si", "Si", "Sn", "Si"], "positions_A": [[0.0, 0.0, 0.706], [1.94, 0.0, 2.118], [1.94, 1.94, 3.53], [0.0, 1.94, 4.942], [0.0, 0.0, 6.354], [1.94, 0.0, 7.766], [1.94, 1.94, 9.178], [0.0, 1.94, 10.59], [0.0, 3.879, 0.706], [1.94, 3.879, 2.118], [1.94, 5.819, 3.53], [0.0, 5.819, 4.942], [0.0, 3.879, 6.354], [1.94, 3.879, 7.766], [1.94, 5.819, 9.178], [0.0, 5.819, 10.59], [3.879, 0.0, 0.706], [5.819, 0.0, 2.118], [5.819, 1.94, 3.53], [3.879, 1.94, 4.942], [3.879, 0.0, 6.354], [5.819, 0.0, 7.766], [5.819, 1.94, 9.178], [3.879, 1.94, 10.59], [3.879, 3.879, 0.706], [5.819, 3.879, 2.118], [5.819, 5.819, 3.53], [3.879, 5.819, 4.942], [3.879, 3.879, 6.354], [5.819, 3.879, 7.766], [5.819, 5.819, 9.178], [3.879, 5.819, 10.59]]}, "structure_after_relaxing": {"cell_A": [[7.758, 0.0, 0.0], [0.0, 7.758, 0.0], [0.0, 0.0, 11.253]], "symbols": ["Si", "Si", "Si", "Si", "Si", "Si", "Si", "Si", "Si", "Si", "Si", "Si", "Si", "Si", "Si", "Si", "Si", "Si", "Si", "Sn", "Si", "Sn", "Si", "Sn", "Si", "Si", "Si", "Si", "Si", "Si", "Sn", "Si"], "positions_A": [[0.022, 0.006, 0.704], [1.902, -0.017, 2.14], [1.825, 1.954, 3.397], [0.038, 1.957, 4.865], [0.133, -0.009, 6.168], [1.886, -0.043, 7.732], [1.83, 1.936, 9.035], [0.032, 1.965, 10.56], [0.041, 3.886, 0.724], [1.903, 3.892, 2.136], [1.92, 5.793, 3.515], [0.022, 5.797, 4.887], [0.028, 3.887, 6.273], [1.905, 3.914, 7.741], [1.909, 5.815, 9.179], [0.132, 5.813, 10.679], [3.859, -0.082, 0.836], [5.859, -0.039, 2.112], [5.935, 1.937, 3.42], [3.848, 1.952, 4.875], [3.73, -0.116, 6.305], [5.852, 0.064, 7.631], [5.946, 2.065, 9.127], [3.866, 1.958, 10.562], [3.845, 3.967, 0.857], [5.86, 3.914, 2.113], [5.84, 5.816, 3.544], [3.857, 5.785, 4.901], [3.865, 3.969, 6.409], [5.865, 3.833, 7.639], [5.818, 5.72, 9.295], [3.728, 5.809, 10.697]]}}, "second_layer": {"material": "Si0.65625Ge0.34375", "cell": "one special quasirandom structure of 32 atoms", "unstrained_a_by_Vegards_law_A": 5.507, "mean_strain_in_plane_percent": -0.38, "strain_along_growth_axis_percent": 0.07, "mean_tensile_stress_in_plane_GPa": -0.4, "mean_bond_lengths_A": {"Ge–Ge": 2.431, "Si–Ge": 2.389, "Si–Si": 2.356}, "band_gap_eV": {"HSE06": 1.042, "HSE06 with spin–orbit coupling": 0.996}, "HSE06_valleys_above_conduction_edge_eV": {"Δ": [0.0, 0.0, 0.02], "X": [0.1, 0.11, 0.11], "L": [0.67, 0.65, 0.65, 0.67], "Γ": [1.98]}, "splitting_of_top_two_valence_bands_from_its_parents_under_this_strain_eV": 0.031, "small_cells_own_highest_level_above_the_valence_edge_eV": -0.001, "structure_before_relaxing": {"cell_A": [[7.758, 0.0, 0.0], [0.0, 7.758, 0.0], [0.0, 0.0, 11.054]], "symbols": ["Si", "Si", "Si", "Ge", "Si", "Si", "Si", "Si", "Ge", "Ge", "Ge", "Si", "Ge", "Si", "Si", "Si", "Si", "Ge", "Ge", "Si", "Si", "Si", "Si", "Ge", "Ge", "Si", "Ge", "Si", "Si", "Si", "Ge", "Si"], "positions_A": [[0.0, 0.0, 0.691], [1.94, 0.0, 2.073], [1.94, 1.94, 3.454], [0.0, 1.94, 4.836], [0.0, 0.0, 6.218], [1.94, 0.0, 7.599], [1.94, 1.94, 8.981], [0.0, 1.94, 10.363], [0.0, 3.879, 0.691], [1.94, 3.879, 2.073], [1.94, 5.819, 3.454], [0.0, 5.819, 4.836], [0.0, 3.879, 6.218], [1.94, 3.879, 7.599], [1.94, 5.819, 8.981], [0.0, 5.819, 10.363], [3.879, 0.0, 0.691], [5.819, 0.0, 2.073], [5.819, 1.94, 3.454], [3.879, 1.94, 4.836], [3.879, 0.0, 6.218], [5.819, 0.0, 7.599], [5.819, 1.94, 8.981], [3.879, 1.94, 10.363], [3.879, 3.879, 0.691], [5.819, 3.879, 2.073], [5.819, 5.819, 3.454], [3.879, 5.819, 4.836], [3.879, 3.879, 6.218], [5.819, 3.879, 7.599], [5.819, 5.819, 8.981], [3.879, 5.819, 10.363]]}, "structure_after_relaxing": {"cell_A": [[7.758, 0.0, 0.0], [0.0, 7.758, 0.0], [0.0, 0.0, 11.022]], "symbols": ["Si", "Si", "Si", "Ge", "Si", "Si", "Si", "Si", "Ge", "Ge", "Ge", "Si", "Ge", "Si", "Si", "Si", "Si", "Ge", "Ge", "Si", "Si", "Si", "Si", "Ge", "Ge", "Si", "Ge", "Si", "Si", "Si", "Ge", "Si"], "positions_A": [[0.033, 0.007, 0.656], [1.944, 0.021, 2.046], [1.969, 1.904, 3.448], [0.029, 1.909, 4.83], [0.003, -0.021, 6.23], [1.94, -0.007, 7.578], [1.919, 1.933, 8.924], [0.001, 1.915, 10.291], [-0.018, 3.873, 0.658], [1.939, 3.859, 2.097], [1.94, 5.859, 3.478], [0.0, 5.847, 4.858], [0.01, 3.901, 6.231], [1.963, 3.885, 7.609], [1.946, 5.826, 8.951], [0.028, 5.843, 10.318], [3.848, -0.02, 0.673], [5.816, -0.008, 2.016], [5.788, 1.953, 3.447], [3.85, 1.934, 4.851], [3.875, 0.006, 6.215], [5.818, 0.02, 7.552], [5.84, 1.925, 8.923], [3.879, 1.91, 10.296], [3.897, 3.902, 0.674], [5.82, 3.887, 2.068], [5.818, 5.805, 3.477], [3.879, 5.823, 4.879], [3.867, 3.872, 6.216], [5.794, 3.858, 7.583], [5.812, 5.833, 8.951], [3.851, 5.848, 10.323]]}}, "superlattice_before_relaxing": {"cell_A": [[7.758, 0.0, 0.0], [0.0, 7.758, 0.0], [0.0, 0.0, 33.413]], "symbols": ["Si", "Si", "Si", "Si", "Si", "Si", "Si", "Si", "Si", "Si", "Si", "Si", "Si", "Si", "Si", "Si", "Si", "Si", "Si", "Sn", "Si", "Sn", "Si", "Sn", "Si", "Si", "Si", "Si", "Si", "Si", "Sn", "Si", "Si", "Si", "Si", "Si", "Si", "Si", "Si", "Si", "Si", "Si", "Si", "Sn", "Si", "Si", "Si", "Si", "Si", "Si", "Si", "Ge", "Si", "Si", "Si", "Si", "Ge", "Ge", "Ge", "Si", "Ge", "Si", "Si", "Si", "Si", "Ge", "Ge", "Si", "Si", "Si", "Si", "Ge", "Ge", "Si", "Ge", "Si", "Si", "Si", "Ge", "Si", "Si", "Si", "Si", "Ge", "Ge", "Ge", "Ge", "Si", "Si", "Ge", "Ge", "Si", "Ge", "Si", "Ge", "Si"], "positions_A": [[0.022, 0.006, 0.704], [1.902, 7.741, 2.14], [1.825, 1.954, 3.397], [0.038, 1.957, 4.865], [0.133, 7.75, 6.168], [1.886, 7.715, 7.732], [1.83, 1.936, 9.035], [0.032, 1.965, 10.56], [0.041, 3.886, 0.724], [1.903, 3.892, 2.136], [1.92, 5.793, 3.515], [0.022, 5.797, 4.887], [0.028, 3.887, 6.273], [1.905, 3.914, 7.741], [1.909, 5.815, 9.179], [0.132, 5.813, 10.679], [3.859, 7.677, 0.836], [5.859, 7.72, 2.112], [5.935, 1.937, 3.42], [3.848, 1.952, 4.875], [3.73, 7.642, 6.305], [5.852, 0.064, 7.631], [5.946, 2.065, 9.127], [3.866, 1.958, 10.562], [3.845, 3.967, 0.857], [5.86, 3.914, 2.113], [5.84, 5.816, 3.544], [3.857, 5.785, 4.901], [3.865, 3.969, 6.409], [5.865, 3.833, 7.639], [5.818, 5.72, 9.295], [3.728, 5.809, 10.697], [0.022, 0.006, 11.957], [1.902, 7.741, 13.394], [1.825, 1.954, 14.65], [0.038, 1.957, 16.118], [0.041, 3.886, 11.978], [1.903, 3.892, 13.389], [1.92, 5.793, 14.769], [0.022, 5.797, 16.14], [3.859, 7.677, 12.089], [5.859, 7.72, 13.366], [5.935, 1.937, 14.673], [3.848, 1.952, 16.128], [3.845, 3.967, 12.11], [5.86, 3.914, 13.366], [5.84, 5.816, 14.798], [3.857, 5.785, 16.155], [0.033, 0.007, 17.537], [1.944, 0.021, 18.926], [1.969, 1.904, 20.329], [0.029, 1.909, 21.71], [0.003, 7.737, 23.11], [1.94, 7.751, 24.458], [1.919, 1.933, 25.804], [0.001, 1.915, 27.171], [7.741, 3.873, 17.538], [1.939, 3.859, 18.977], [1.94, 5.859, 20.359], [0.0, 5.847, 21.738], [0.01, 3.901, 23.111], [1.963, 3.885, 24.489], [1.946, 5.826, 25.832], [0.028, 5.843, 27.198], [3.848, 7.738, 17.553], [5.816, 7.75, 18.896], [5.788, 1.953, 20.327], [3.85, 1.934, 21.732], [3.875, 0.006, 23.095], [5.818, 0.02, 24.432], [5.84, 1.925, 25.804], [3.879, 1.91, 27.176], [3.897, 3.902, 17.555], [5.82, 3.887, 18.948], [5.818, 5.805, 20.358], [3.879, 5.823, 21.759], [3.867, 3.872, 23.096], [5.794, 3.858, 24.463], [5.812, 5.833, 25.832], [3.851, 5.848, 27.204], [0.033, 0.007, 28.558], [1.944, 0.021, 29.948], [1.969, 1.904, 31.351], [0.029, 1.909, 32.732], [7.741, 3.873, 28.56], [1.939, 3.859, 29.999], [1.94, 5.859, 31.38], [0.0, 5.847, 32.76], [3.848, 7.738, 28.575], [5.816, 7.75, 29.918], [5.788, 1.953, 31.349], [3.85, 1.934, 32.753], [3.897, 3.902, 28.576], [5.82, 3.887, 29.97], [5.818, 5.805, 31.379], [3.879, 5.823, 32.781]]}, "superlattice_after_relaxing": {"cell_A": [[7.758, 0.0, 0.0], [0.0, 7.758, 0.0], [0.0, 0.0, 33.413]], "symbols": ["Si", "Si", "Si", "Si", "Si", "Si", "Si", "Si", "Si", "Si", "Si", "Si", "Si", "Si", "Si", "Si", "Si", "Si", "Si", "Sn", "Si", "Sn", "Si", "Sn", "Si", "Si", "Si", "Si", "Si", "Si", "Sn", "Si", "Si", "Si", "Si", "Si", "Si", "Si", "Si", "Si", "Si", "Si", "Si", "Sn", "Si", "Si", "Si", "Si", "Si", "Si", "Si", "Ge", "Si", "Si", "Si", "Si", "Ge", "Ge", "Ge", "Si", "Ge", "Si", "Si", "Si", "Si", "Ge", "Ge", "Si", "Si", "Si", "Si", "Ge", "Ge", "Si", "Ge", "Si", "Si", "Si", "Ge", "Si", "Si", "Si", "Si", "Ge", "Ge", "Ge", "Ge", "Si", "Si", "Ge", "Ge", "Si", "Ge", "Si", "Ge", "Si"], "positions_A": [[-0.008, -0.064, 0.76], [1.931, 7.714, 2.098], [1.825, 1.962, 3.32], [0.063, 1.959, 4.835], [0.144, 7.74, 6.127], [1.885, 7.713, 7.71], [1.827, 1.94, 9.008], [0.037, 1.976, 10.537], [-0.008, 3.929, 0.724], [1.931, 3.909, 2.041], [1.961, 5.777, 3.477], [0.029, 5.789, 4.826], [0.038, 3.891, 6.238], [1.903, 3.916, 7.718], [1.91, 5.813, 9.155], [0.141, 5.81, 10.659], [3.893, 7.754, 0.769], [5.835, 7.733, 2.135], [5.939, 1.938, 3.435], [3.827, 1.957, 4.844], [3.727, 7.65, 6.285], [5.86, 0.067, 7.603], [5.95, 2.071, 9.106], [3.862, 1.97, 10.54], [3.892, 3.872, 0.733], [5.834, 3.891, 2.11], [5.806, 5.806, 3.526], [3.856, 5.778, 4.906], [3.863, 3.96, 6.397], [5.872, 3.833, 7.612], [5.818, 5.719, 9.278], [3.719, 5.804, 10.68], [0.028, 0.015, 11.918], [1.893, 7.762, 13.371], [1.821, 1.933, 14.699], [-0.026, 1.911, 16.109], [0.054, 3.889, 11.972], [1.892, 3.892, 13.432], [1.902, 5.841, 14.773], [-0.003, 5.854, 16.153], [3.848, 7.681, 12.058], [5.861, 7.724, 13.304], [5.933, 1.932, 14.605], [3.903, 1.919, 16.115], [3.826, 3.971, 12.114], [5.863, 3.928, 13.337], [5.854, 5.843, 14.752], [3.878, 5.855, 16.091], [0.014, 0.01, 17.52], [1.929, -0.001, 18.921], [1.974, 1.904, 20.309], [0.031, 1.908, 21.705], [0.004, 7.749, 23.136], [1.942, 7.755, 24.481], [1.922, 1.931, 25.83], [0.003, 1.914, 27.195], [7.726, 3.875, 17.509], [1.925, 3.88, 18.968], [1.915, 5.858, 20.385], [0.003, 5.846, 21.792], [0.012, 3.887, 23.138], [1.967, 3.88, 24.513], [1.947, 5.824, 25.853], [0.031, 5.84, 27.224], [3.857, 7.637, 17.59], [5.824, 7.727, 18.921], [5.779, 1.955, 20.325], [3.845, 1.935, 21.737], [3.873, 0.007, 23.108], [5.815, 0.024, 24.452], [5.836, 1.924, 25.83], [3.877, 1.906, 27.203], [3.911, 4.011, 17.588], [5.833, 3.911, 18.965], [5.842, 5.803, 20.403], [3.874, 5.821, 21.77], [3.864, 3.87, 23.111], [5.791, 3.853, 24.484], [5.811, 5.832, 25.854], [3.848, 5.846, 27.234], [0.037, 0.006, 28.584], [1.941, 0.023, 29.991], [1.962, 1.898, 31.416], [0.018, 1.922, 32.815], [7.745, 3.868, 28.592], [1.943, 3.847, 30.042], [1.946, 5.854, 31.418], [-0.011, 5.825, 32.775], [3.844, 7.74, 28.609], [5.821, 7.752, 29.943], [5.797, 1.947, 31.388], [3.866, 1.921, 32.802], [3.895, 3.895, 28.606], [5.819, 3.879, 29.998], [5.814, 5.805, 31.393], [3.893, 5.825, 32.816]]}, "run_times": ["r²SCAN+rVV10 relaxation of a strained layer in VASP, 2 runs (32 atoms): 1,042 to 1,434 s each on 16 vCPUs (AMD EPYC, Intel Xeon).", "r²SCAN and HSE06 levels of a strained layer in VASP, 2 runs (32 atoms): 588 to 1,163 s each on 16 vCPUs (AMD EPYC, Intel Xeon).", "r²SCAN levels of a strained layer, without and with spin–orbit coupling, in VASP, 2 runs (32 atoms): 381 to 410 s each on 16 vCPUs (AMD EPYC, Intel Xeon).", "r²SCAN relaxation of the superlattice in VASP (96 atoms): 474 s on 60 vCPUs (AMD EPYC)."]}